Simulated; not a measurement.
{"formula": "InW3O9", "space_group": "P6mm", "property": "magnetic moments under pressure", "method": {"name": "r²SCAN+U (U = 3 eV on W), from cells of slightly less and more volume with the shape and atoms relaxed, at 0 K", "program": "dft", "known_error": "In our tests of r²SCAN on three strongly magnetic metals, the net moment's fall with pressure was within 12% of the measured one in two of them, but three times too small in YFe₂, and in 29 crystals whose d ln m/d ln V was 1 or more, another meta-GGA found no magnetic order in half, and typically differed by a factor of two in the rest."}, "notes": ["The values leave out spin–orbit coupling.", "The remaining notes are on the crystal's structure and ground state.", "r²SCAN+U can choose the wrong magnetic order, or give one to a crystal that really has none."], "caution": "Some of these results are doubtful; see the notes after them.", "structure": {"cell": {"a": 7.409, "c": 3.803}, "sites": [["In", "1a", 0, 0, 0], ["W", "3c", 0.5, 0, 0.231], ["O", "3c", 0.5, 0, 0.7278], ["O", "6e", 0.2106, 0.7894, 0.226]], "relaxed_in": "r²SCAN+U (U = 3 eV on W)", "starting_structure": "a guess, made by putting other elements into another crystal's structure, and relaxing or resizing it with learned potentials"}, "values": {"log_moment_slope_with_log_volume": null, "hydrostatic_bulk_modulus_GPa": 190}, "ground_state": {"method": "r²SCAN+U", "program": "dft", "energy_above_hull_meV_per_atom": 49, "magnetic_order": "ferromagnetic", "kind_of_order_is_decided_in_this_method": false}, "notes_on_the_results": {"notes": ["With 2% less and more volume (steps of 0.02 in ln V), and the shape and atoms relaxed, in the same magnetic order, the pressure changes by +3.93 and −3.67 GPa, which is a bulk modulus of 190 GPa. Each 1% of volume changes a by 0.36% and c by 0.28%.", "The moments are too weak for a slope, at 0.044 μB per atom. From the squeezed cell to the stretched one, the integral of the spin density's size is 0.041, 0.044 and 0.046 μB per atom.", "Its elastic constants didn't settle whether the structure is mechanically stable, and these results are for it with its symmetry kept.", "The remaining notes are on the crystal's structure and ground state.", "The magnetic order is undecided, since the lowest states are too close to rank with confidence.", "The ground state's Fermi level lies about 1.3 eV above a gap of about 0.7 eV, with 1 electron between them for every 13 atoms.", "The crystal comes out as a metal with its U, which suits insulators: a U favours moments, and an order of charges or orbitals that would open a gap can be missed."]}, "run_times": {"this_property": ["r²SCAN+U relaxation in a fixed cell, 5 runs (13 atoms, 637 k-points, spin-polarised): from 30 s to 41 s (both of those: 4 steps) on 16 vCPUs (AMD EPYC), summing to 2.9 min."]}}